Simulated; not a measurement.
{"formula": "MoRh2Ir", "space_group": "Cmcm", "property": "orbital make-up of the electronic states", "method": {"name": "r²SCAN, with Löwdin's projections of the states", "program": "our DFT code", "known_error": "In our tests on 61 crystals, our DFT code and VASP agreed within 0.05 eV on a centre and 1 point on a share nine times in ten, but another choice of orbitals often changes a share by 10 to 60% of itself, and typically moves a centre by 0.1 eV, or by 0.3 for an early metal's d and 0.7 for a metal's p."}, "notes": ["Our DFT code projects the states on free atoms' orbitals, made orthogonal by Löwdin's method, and our own script averages over energy, so counts and shares are approximate.", "A shell's centre is the mean energy of the middle 80% of its filled states, over all its element's atoms, and its marks are the means around their 10% and 90% points. Its count includes its share of the bonds, so a formally empty shell has one too.", "Energies are from the Fermi level, and states are counted down to −12 eV, or −17 for Mo 4d. A shell may have gaps between its marks, so its centre is a mean and needn't be a level. Weight in a distant band can pull a mark far out, and the centre too.", "Densities of states are of both spins, and are converged to about 5%, except beside narrow peaks and in dips. Those at the Fermi level are averaged over about 0.1 eV, so beside a steep edge they take in its tail.", "The rest of the states lies in shells that aren't named, such as most elements' outer s, or in no orbital, as between the atoms. Most metals' empty p shells aren't projected on, so their neighbours' counts and shares take in part of that weight.", "These states are calculated without spin–orbit coupling, which would split Ir 5d."], "values": {"filled_shells": {"Mo 4d": {"electrons_per_atom": 5.1, "centre_eV": -3.51, "lower_mark_eV": -6.2, "upper_mark_eV": -1.0}, "Rh 4d": {"electrons_per_atom": 8.1, "centre_eV": -3.54, "lower_mark_eV": -6.0, "upper_mark_eV": -1.2}, "Ir 5d": {"electrons_per_atom": 7.8, "centre_eV": -3.83, "lower_mark_eV": -6.1, "upper_mark_eV": -1.2}}, "states_at_the_fermi_level_per_eV_per_atom": 0.73, "mean_states_per_eV_per_atom_in_ranges_from_the_fermi_level": {"−1.5 to 0 eV": 0.76, "−0.3 to 0 eV": 0.61, "0 to 0.3 eV": 0.81, "0 to 1.5 eV": 1.11}, "shares_at_the_fermi_level_percent": {"Rh 4d": 49, "Mo 4d": 23, "Ir 5d": 23, "the rest": 5}, "states_at_the_fermi_level_per_eV_per_atom_of_its_element": {"Mo 4d": 0.68, "Rh 4d": 0.72, "Ir 5d": 0.66}}, "structure": {"cell": {"a": 5.461, "b": 9.5, "c": 4.357}, "sites": [["Mo", "4c", 0, 0.1686, 0.25], ["Rh", "8g", 0.2494, 0.9181, 0.25], ["Ir", "4c", 0, 0.6668, 0.25]], "relaxed_in": "r²SCAN", "starting_structure": "a calculated one from the Open Quantum Materials Database"}, "ground_state": {"method": "r²SCAN", "program": "our DFT code", "energy_above_hull_meV_per_atom": 3, "magnetic_order": "none"}, "notes_on_the_results": {"notes": ["Within 1.5 eV of the Fermi level the density of states, per eV and atom and averaged over about 0.1 eV, is highest (1.52) at −1.40 eV. Within 1.5 eV of the Fermi level it is lowest (0.48) at −0.70 eV."]}, "run_times": {"this_property": ["Our DFT code, r²SCAN single point with density of states (8 atoms, 8×8×8 k-mesh, 2,940-point k-mesh for the density of states): 39 s on 16 vCPUs (Intel Xeon)."]}}